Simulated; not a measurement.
{"formula": "C12H8Cl4N2", "space_group": "C2/c", "property": "effective masses", "method": {"name": "r²SCAN+rVV10 without spin–orbit coupling or phonons, as the bare bands' conductivity masses, averaged over each edge's carriers at 300 K", "program": "The DFT code and BoltzTraP2 26.3.1", "known_error": "We have no test on crystals of molecules or on bands as narrow as its electrons', whose masses depend strongly on the functional, and whose real carriers often hop as small polarons."}, "notes": ["A carrier's mass is the harmonic mean over directions.", "The distance to the next band is the least at one k-point, among the states within 0.1 eV of the edge.", "Values are capped at 50 mₑ. A heavier mass is only rough, and the interpolation's noise can make it far too light.", "Coordinates of k are in the reciprocal axes of the conventional cell.", "The remaining notes are on the crystal's structure and ground state.", "In a crystal of molecules, the gap in r²SCAN+rVV10 was typically 35 to 45% narrower than by G₀W₀ in our tests."], "structure": {"cell": {"a": 23.929, "b": 3.803, "c": 17.323, "beta": 131.24}, "sites": [["C", "8f", 0.0352, 0.2063, 0.2598], ["C", "8f", 0.0368, 0.3431, 0.1862], ["C", "8f", 0.1011, 0.3608, 0.2017], ["C", "8f", 0.1041, 0.0919, 0.3511], ["C", "8f", 0.1688, 0.1032, 0.3668], ["C", "8f", 0.1693, 0.2385, 0.2922], ["H", "8f", 0.0136, 0.4481, 0.3844], ["H", "8f", 0.2202, 0.0044, 0.438], ["H", "8f", 0.2192, 0.2781, 0.6198], ["H", "8f", 0.236, 0.4199, 0.2661], ["N", "8f", 0.233, 0.2382, 0.3063], ["Cl", "8f", 0.0983, 0.4528, 0.6077], ["Cl", "8f", 0.1139, 0.077, 0.9533]], "relaxed_in": "r²SCAN+rVV10", "starting_structure": "a measured one from the Crystallography Open Database"}, "values": {"electron_mass_mₑ": 7.2, "electron_masses_by_direction_mₑ": {"along b": 4.6, "at 16° from the normal to the bc plane": 6.5, "at 16° from c": 23}, "electron_density_of_states_mass_mₑ": 8.2, "effective_density_of_conduction_states_at_300_K_per_cm3": 5.9e+20, "conduction_bottom_at": "zone-boundary point k = (0.5, 0.5, −0.5)", "distance_to_the_next_conduction_band_eV": 0.0, "hole_mass_mₑ": 1.8, "hole_masses_by_direction_mₑ": {"along a": 0.99, "along b": 1.6, "normal to the ab plane": "over 50"}, "hole_density_of_states_mass_mₑ": 3.4, "effective_density_of_valence_states_at_300_K_per_cm3": 1.6e+20, "valence_top_at": "zone-boundary point k = (1, 0, 0)", "distance_to_the_next_valence_band_eV": 0.0}, "ground_state": {"method": "r²SCAN+rVV10", "program": "dft", "energy_above_hull_meV_per_atom": 255, "magnetic_order": "none"}, "notes_on_the_results": {"notes": ["Holes, whose edge lies at the zone-boundary point k = (1, 0, 0): 0.99 mₑ along a, 1.57 along b and 230 normal to the ab plane, with a harmonic mean of 1.81. Their density-of-states mass, with all bands and valleys, is 3.40 mₑ. At the edge's own wavevector, the next band lies 0.01 eV lower. Among the states within 0.1 eV of the edge, that vertical distance falls to zero."]}, "run_times": {"this_property": ["r²SCAN+rVV10 single point with band energies, 7 runs (52 atoms, 24 k-points): from 7 s (bands at 1 k-point) to 49 s (bands at 320 k-points) on 16 vCPUs (AMD EPYC), summing to 3.3 min.", "BoltzTraP2, band interpolation and Boltzmann transport (52 atoms, 8 bands, 475 irreducible k-points): 12 s on 4 vCPUs (AMD EPYC).", "Together these used 54 vCPU-minutes."]}}